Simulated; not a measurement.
{"formula": "Nb3Al2N", "space_group": "P4_132", "property": "shifts of the vibrations at Γ with pressure", "method": {"name": "harmonic modes at Γ, from force constants by perturbation theory in r²SCAN, in cells with 2% less and more volume, with the shape and atoms relaxed", "program": "The DFT code, with our own scripts for the modes and their slopes", "known_error": "In our only test on a metal, Sb, the slope was nearly twice the measured one, while in 14 insulators without moments, half of 62 measured slopes, all under 10 cm⁻¹ per GPa, were met within 0.4."}, "notes": ["A Grüneisen parameter is −d ln ν/d ln V, and a slope is that times the frequency over the bulk modulus, both at zero pressure and 0 K.", "In our tests, two codes' Grüneisen parameters differed by up to 0.15 for lines above 170 cm⁻¹, and mostly by up to 0.4 for those from 90 to 150, and none under 90 was compared. For a line near 90 cm⁻¹ that pressure softens fast, they were −5.9 and −4.4.", "In our tests on 20 non-magnetic metals in r²SCAN, 1.5 times the k-points along each axis changed the highest line's Grüneisen parameter by 3% or less in 18, and by 10 and 14% in the other two.", "The k-points can move a metal's low modes far: in our tests a denser mesh raised one by half in one metal, and made a large imaginary one real in another."], "caution": "Some of these results are doubtful; see the notes after them.", "values": {"highest_mode_slope_cm-1_per_GPa": 5.2, "highest_mode_gruneisen_parameter": 1.79, "least_gruneisen_parameter_of_modes_from_50_cm-1": 1.2, "modes": [{"frequency_cm-1": 130, "symmetry": "T1", "allowed_in": "infrared", "gruneisen_parameter": 2.3, "slope_cm-1_per_GPa": 1.5, "kinetic_energy_and_motion": "Nb 93%"}, {"frequency_cm-1": 145, "symmetry": "T2", "allowed_in": "Raman", "gruneisen_parameter": 1.6, "slope_cm-1_per_GPa": 1.1, "kinetic_energy_and_motion": "Nb 99%"}, {"frequency_cm-1": 151, "symmetry": "A2", "allowed_in": "neither Raman nor infrared", "gruneisen_parameter": 1.2, "slope_cm-1_per_GPa": 0.9, "kinetic_energy_and_motion": "Nb 96%"}, {"frequency_cm-1": 170, "symmetry": "T1", "allowed_in": "infrared", "gruneisen_parameter": 1.65, "slope_cm-1_per_GPa": 1.4, "kinetic_energy_and_motion": "Nb 87%"}, {"frequency_cm-1": 173, "symmetry": "E", "allowed_in": "Raman", "gruneisen_parameter": 1.37, "slope_cm-1_per_GPa": 1.1, "kinetic_energy_and_motion": "Nb 74%, Al 25%"}, {"frequency_cm-1": 176, "symmetry": "E", "allowed_in": "Raman", "gruneisen_parameter": 1.71, "slope_cm-1_per_GPa": 1.4, "kinetic_energy_and_motion": "Nb 87%"}, {"frequency_cm-1": 184, "symmetry": "E", "allowed_in": "Raman", "gruneisen_parameter": 2.28, "slope_cm-1_per_GPa": 2.0, "kinetic_energy_and_motion": "Nb 98%"}, {"frequency_cm-1": 190, "symmetry": "T2", "allowed_in": "Raman", "gruneisen_parameter": 1.42, "slope_cm-1_per_GPa": 1.3, "kinetic_energy_and_motion": "Nb 94%"}, {"frequency_cm-1": 200, "symmetry": "T1", "allowed_in": "infrared", "gruneisen_parameter": 1.99, "slope_cm-1_per_GPa": 1.9, "kinetic_energy_and_motion": "Nb 98%"}, {"frequency_cm-1": 204, "symmetry": "A1", "allowed_in": "Raman", "gruneisen_parameter": 1.3, "slope_cm-1_per_GPa": 1.3, "kinetic_energy_and_motion": "Nb 80%, Al 20%"}, {"frequency_cm-1": 215, "symmetry": "T1", "allowed_in": "infrared", "gruneisen_parameter": 1.53, "slope_cm-1_per_GPa": 1.6, "kinetic_energy_and_motion": "Nb 50%, Al 48%"}, {"frequency_cm-1": 223, "symmetry": "E", "allowed_in": "Raman", "gruneisen_parameter": 1.44, "slope_cm-1_per_GPa": 1.6, "kinetic_energy_and_motion": "Al 63%, Nb 36%"}, {"frequency_cm-1": 223, "symmetry": "T2", "allowed_in": "Raman", "gruneisen_parameter": 1.45, "slope_cm-1_per_GPa": 1.6, "kinetic_energy_and_motion": "Nb 95%"}, {"frequency_cm-1": 226, "symmetry": "A2", "allowed_in": "neither Raman nor infrared", "gruneisen_parameter": 1.73, "slope_cm-1_per_GPa": 1.9, "kinetic_energy_and_motion": "Nb 96%"}, {"frequency_cm-1": 230, "symmetry": "T1", "allowed_in": "infrared", "gruneisen_parameter": 1.72, "slope_cm-1_per_GPa": 1.9, "kinetic_energy_and_motion": "Nb 57%, Al 41%"}, {"frequency_cm-1": 251, "symmetry": "T2", "allowed_in": "Raman", "gruneisen_parameter": 1.84, "slope_cm-1_per_GPa": 2.2, "kinetic_energy_and_motion": "Nb 92%"}, {"frequency_cm-1": 276, "symmetry": "T1", "allowed_in": "infrared", "gruneisen_parameter": 1.74, "slope_cm-1_per_GPa": 2.3, "kinetic_energy_and_motion": "Al 89%"}, {"frequency_cm-1": 297, "symmetry": "A2", "allowed_in": "neither Raman nor infrared", "gruneisen_parameter": 1.57, "slope_cm-1_per_GPa": 2.3, "kinetic_energy_and_motion": "Al 100%"}, {"frequency_cm-1": 300, "symmetry": "T2", "allowed_in": "Raman", "gruneisen_parameter": 1.65, "slope_cm-1_per_GPa": 2.4, "kinetic_energy_and_motion": "Al 88%"}, {"frequency_cm-1": 321, "symmetry": "A1", "allowed_in": "Raman", "gruneisen_parameter": 1.83, "slope_cm-1_per_GPa": 2.8, "kinetic_energy_and_motion": "Al 80%, Nb 20%"}, {"frequency_cm-1": 325, "symmetry": "T1", "allowed_in": "infrared", "gruneisen_parameter": 1.63, "slope_cm-1_per_GPa": 2.6, "kinetic_energy_and_motion": "Al 91%"}, {"frequency_cm-1": 353, "symmetry": "T2", "allowed_in": "Raman", "gruneisen_parameter": 1.43, "slope_cm-1_per_GPa": 2.4, "kinetic_energy_and_motion": "Al 99%"}, {"frequency_cm-1": 389, "symmetry": "T2", "allowed_in": "Raman", "gruneisen_parameter": 1.45, "slope_cm-1_per_GPa": 2.7, "kinetic_energy_and_motion": "Al 97%"}, {"frequency_cm-1": 396, "symmetry": "E", "allowed_in": "Raman", "gruneisen_parameter": 1.41, "slope_cm-1_per_GPa": 2.7, "kinetic_energy_and_motion": "Al 99%"}, {"frequency_cm-1": 480, "symmetry": "T1", "allowed_in": "infrared", "gruneisen_parameter": 2.07, "slope_cm-1_per_GPa": 4.8, "kinetic_energy_and_motion": "N 87%; stretches Nb–N"}, {"frequency_cm-1": 517, "symmetry": "T2", "allowed_in": "Raman", "gruneisen_parameter": 1.77, "slope_cm-1_per_GPa": 4.4, "kinetic_energy_and_motion": "N 93%; stretches Nb–N"}, {"frequency_cm-1": 523, "symmetry": "E", "allowed_in": "Raman", "gruneisen_parameter": 1.79, "slope_cm-1_per_GPa": 4.5, "kinetic_energy_and_motion": "N 96%; stretches Nb–N"}, {"frequency_cm-1": 562, "symmetry": "A2", "allowed_in": "neither Raman nor infrared", "gruneisen_parameter": 2.05, "slope_cm-1_per_GPa": 5.6, "kinetic_energy_and_motion": "N 92%; stretches Nb–N"}, {"frequency_cm-1": 606, "symmetry": "T1", "allowed_in": "infrared", "gruneisen_parameter": 1.79, "slope_cm-1_per_GPa": 5.2, "kinetic_energy_and_motion": "N 97%; stretches Nb–N"}], "bulk_modulus_GPa": 207}, "structure": {"cell": {"a": 7.036}, "sites": [["Nb", "12d", 0.125, 0.2051, 0.4551], ["Al", "8c", 0.0716, 0.0716, 0.0716], ["N", "4a", 0.375, 0.375, 0.375]], "relaxed_in": "r²SCAN", "starting_structure": "a calculated one from the Materials Project"}, "ground_state": {"method": "r²SCAN", "program": "dft", "energy_above_hull_meV_per_atom": 0, "magnetic_order": "none"}, "notes_on_the_results": {"notes": ["If it's really a metal, free electrons largely hide the infrared lines.", "A separate calculation of its harmonic spectrum, by frozen waves, found no imaginary mode at its own wavevectors."]}, "run_times": {"this_property": ["r²SCAN relaxation in a fixed cell, 3 runs (24 atoms, 256 k-points): from 17 s to 33 s (both of those: 3 steps) on 16 vCPUs (AMD EPYC), summing to 73 s.", "r²SCAN DFPT Γ-point phonons with their ground state, 3 runs (24 atoms, 256 k-points): 22 to 33 min each on 16 vCPUs (AMD EPYC), summing to 84 min.", "Together these used 23 vCPU-hours."]}}